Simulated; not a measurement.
{"step": "Rh(acac)(cod)* → Rh(cod)* + acac*", "covered_by": "Al*, 10 in the cell, or 5.6 a nm²", "abbreviations": {"acac": "acetylacetonate, C5H7O2", "cod": "1,5-cyclooctadiene, C8H12"}, "face": "Rh(211)", "about": "Part of a network of reactions for the thermal atomic layer deposition of Rh on itself. The slab was cut from the crystal at rev-vdW-DF2's lattice (a = 3.811 Å), and is 8.4 Å thick, with its lowest 50% of atoms held. It has (111) terraces three atoms wide, between (100) steps. In rev-vdW-DF2's tests of this slab with Cl, CO and an adatom, a finer k-mesh than the energies' moved an energy of adsorption by up to 0.02 eV (1.3%), a wider cell (where the site was the same) by 0.006 eV (0.4%), and more held layers by 0.03 eV (1.7%), where the percentages are of those energies' mean size. The clean slab has no moment in rev-vdW-DF2, but r²SCAN+rVV10 has a magnetic state that is 2 meV an atom lower, which isn't used.", "method": "Plane-wave PAW DFT in our DFT code. rev-vdW-DF2 made the structures and vibrations, from starts that learned potentials proposed, and r²SCAN+rVV10, optB88-vdW and RPBE are single points on those structures. optB88-vdW is close kin to rev-vdW-DF2, so their agreement shows little. RPBE has no dispersion, so it binds large fragments too weakly, to the slab and to each other. A star marks what is adsorbed. Energies are electronic, with no zero-point energy unless they say so. PET-MAD ran with D3 dispersion. The slab is Rh120, with its lowest 60 atoms held, in a cell of 1.78 nm² by 27.5 Å, with a dipole correction. Its k-mesh is 2×2 shifted for structures and 2×2 shifted for energies, which are extrapolated from a Gaussian smearing of 0.2 eV. Each energy had a search for lower electronic states. rev-vdW-DF2's also tested for a magnet, and the other methods have spin only where it found one. In a bond or a structure the slab's atoms are marked (s) and the layer's (l), and z is from the slab's highest atom under the layer alone. Atoms count as bonded within 1.22 times the sum of their covalent radii plus 0.1 Å, and hollows of different stacking aren't told apart. Wavenumbers are with the slab held still, so by the reduced mass the stretch of a bond to one of its atoms is too low, by up to about half where that atom is much the lighter. The layer is held still too, so the stretch of a heavy atom's bond to one of its light atoms can be several times too low. The layer serves as the surface. Its atoms stay near their places in the lowest arrangement found in which all touch the slab, and none of the slab's moves by over about 1.8 Å. Each energy is taken against that layer alone. Whatever the equation names is added to the whole layer. Whether such a layer would form, or last at a process's temperature, isn't tested here. Each reactant and product is at its lowest found, in a cell of its own with the whole layer.", "the_layer_alone_in_rev-vdW-DF2": {"copies_by_their_bonds": {"Al to 5 Rh": 10}, "contacts_of_bonding_length_between_copies": {"Al–Al": 10}}, "search": "The learned potential PET-MAD began 32 scans, and refined the lowest. DFT tried 2 of its lowest paths, and a lower one may exist. Moves between sites are taken to be faster than the step.", "known_errors": ["Against 15 barriers of small molecules on Ru, Rh, Ir and NiAl, derived from measurements (three are those of functionals that match molecular beams, one of them RPBE), the mean absolute error was 0.41 eV (46% of the mean size) in rev-vdW-DF2, 0.50 (55%) in r²SCAN+rVV10, 0.35 (39%) in optB88-vdW and 0.16 (18%) in RPBE. On average rev-vdW-DF2 put the 7 from the gas 0.56 eV (77%) too low, the 5 splittings on the surface 0.29 eV (31%) too low and the 3 recombinations 0.28 eV (22%) too high. In rev-vdW-DF2, 29 differences between them of over 0.2 eV (0.87 on average) were 58% off, and 86% had the right sign. So rev-vdW-DF2 missed our pass mark (0.2 eV and 25%, with differences under 50% off and 85% right in sign). RPBE met it. Trends between faces are barely tested. No measured case had a halogen, a precursor or a large ligand, or was on Mo or a silicide.", "In all 26 whole reactions that were checked against tabulated enthalpies (of metal halides, carbonyls and RuO₄), all four methods put the way from the gaseous precursor to the film too far uphill, by a mean 1.6 to 1.9 eV a molecule (47% to 57% of the mean size). Their spread doesn't show this error, and how it's shared among the steps is unknown.", "That check is of clean faces. Among spectators only two values were checked, water's binding among O on Ru and CO's barrier to burning among O on Rh (with 0.44 of a layer, against the measured 0.5), and the mean absolute error was 0.18 eV (20% of the mean size) in rev-vdW-DF2, 0.33 (37%) in r²SCAN+rVV10, 0.18 (21%) in optB88-vdW and 0.27 (30%) in RPBE. These are too few for a pass.", "A lower arrangement may exist. A fragment that is no step's reactant has seldom had such a start.", "Of 161 random states and tops on covered faces, a search twice as long from another seed found one lower by over 0.1 eV for 29 (18%), by 1.12 eV at most, and only a higher one for 25. It found one for 1 of the 2 that had none.", "In 14 random cases with no spin in the narrower cells, VASP's r²SCAN+rVV10 gave the saddles' heights over their two ends within 0.008 eV of this program's on average (1.0% of their mean size), and 0.04 eV at worst."], "outcome": "In DFT a rough band between a minimum of the reactants and one of the products showed no saddle above both, so the top is the highest minimum on it.", "top_above_the_reactants_eV": {"covered": {"rev-vdW-DF2": 0.0, "r²SCAN+rVV10": -0.01, "optB88-vdW": 0.01, "RPBE": 0.0, "range": "0.02 eV, of values near zero (0.02 eV without RPBE)"}, "clean": {"rev-vdW-DF2": 0.23, "r²SCAN+rVV10": 0.29, "optB88-vdW": 0.22, "RPBE": 0.25}}, "top_above_the_free_molecule_eV": {"covered": {"rev-vdW-DF2": -3.21, "r²SCAN+rVV10": -3.77, "optB88-vdW": -3.39, "RPBE": -0.39, "range": "3.38 eV, 126% of their mean size (0.56 eV without RPBE)", "signs": "agree"}, "clean": {"rev-vdW-DF2": -3.28, "r²SCAN+rVV10": -3.96, "optB88-vdW": -3.24, "RPBE": 0.09}}, "rise_of_the_top_from_the_clean_face_eV": {"rev-vdW-DF2": 0.07, "r²SCAN+rVV10": 0.2, "optB88-vdW": -0.16, "RPBE": -0.49, "range": "0.69 eV, 300% of their mean size (0.36 eV without RPBE)", "signs": "differ"}, "rates": {"about": "By transition-state theory, at kT/h over the highest in free energy of the top and the two sides, with no tunnelling, diffusion or count of equivalent paths. Where two fragments meet, a constant is per site, and is to be multiplied by both coverages. The adsorbate's atoms vibrate harmonically on a rigid slab, with imaginary modes and those under 50 cm⁻¹ raised to that, which understates the entropy of what is loosely bound. They leave out the layer's own vibrations and the entropy of its arrangements. The products apart have no energy here, so no rise to them is counted.", "°C": [200, 300, 400], "forward": "In every method its free energy only falls, so it's at the theory's ceiling of kT/h, about 1e13 per s.", "from_the_gas": {"about": "Of an ideal gas that is trapped at every collision, and then either leaves or takes this step, on 15 sites a nm².", "collisions_per_site_and_s_at_10_Pa": [4600.0, 4200.0, 3800.0], "log10_chance_per_collision": {"rev-vdW-DF2": [0.0, 0.0, 0.0], "r²SCAN+rVV10": [0.0, 0.0, 0.0], "optB88-vdW": [0.0, 0.0, 0.0], "RPBE": [-2.4, -3.0, -3.4], "range": [2.4, 3.0, 3.4], "range_without_RPBE": [0.0, 0.0, 0.0]}}}, "in_rev-vdW-DF2": {"apart": {"Rh(acac)(cod)*": "Rh to 1 Al and 2 Rh; O to 2 Al (×2); C to 1 Rh"}, "along_the_path": {"before": {"eV_against_the_top_on_the_structures_mesh": 0.0, "parting_Rh1–O7_Å": 2.36, "bonded": "Rh to 1 Al and 2 Rh; O to 2 Al (×2); C to 1 Rh"}, "top": {"eV_against_the_top_on_the_structures_mesh": 0.0, "parting_Rh1–O7_Å": 2.36, "bonded": "Rh to 1 Al and 2 Rh; O to 2 Al (×2); C to 1 Rh"}, "after": {"eV_against_the_top_on_the_structures_mesh": -1.82, "parting_Rh1–O7_Å": 4.91, "bonded": "Rh to 2 Al and 3 Rh; O to 2 Al (×2); C to 1 Rh"}}, "at_the_top": {"bonds_to_the_slab_Å": {"Rh1–Al(l)": [2.66], "Rh1–Rh(s)": [2.79, 2.8], "O7–Al(l)": [1.91, 1.98], "C10–Rh(s)": [2.19], "O15–Al(l)": [1.87, 1.94]}, "own_bonds_Å": {"C2–C6": 1.49, "Rh1–O7": 2.36, "C6–O7": 1.4, "C6–C8": 1.35, "C8–C10": 1.48, "C10–C11": 1.52, "C10–O15": 1.48, "Rh1–C16": 2.12, "Rh1–C18": 2.1, "C16–C18": 1.42, "C18–C20": 1.52, "C20–C23": 1.54, "Rh1–C26": 2.14, "C23–C26": 1.51, "Rh1–C28": 2.17, "C26–C28": 1.41, "C28–C30": 1.52, "C16–C33": 1.51, "C30–C33": 1.54}, "bader_charge_e": -1.8, "bader_charges_e": {"Rh1": 0.23, "C2": 0.03, "C6": 0.41, "O7": -1.4, "C8": -0.01, "C10": 0.28, "C11": 0.0, "O15": -1.38, "C16": -0.08, "C18": -0.09, "C20": 0.04, "C23": 0.05, "C26": -0.07, "C28": -0.09, "C30": 0.06, "C33": 0.06}, "work_function_eV": {"the_layer_alone": 4.77, "with_it": 4.0}, "wavenumbers_cm-1": "39 41 52 66 89 92 109 123 150 167 173 180 186 215 227 241 266 272 297 326 343 344 366 382 414 433 436 459 486 498 536 547 575 643 659 672 698 764 769 788 809 812 841 851 858 871 919 929 956 960 973 990 990 1005 1011 1026 1050 1069 1134 1147 1157 1163 1168 1195 1207 1222 1278 1282 1283 1314 1317 1330 1350 1352 1359 1382 1404 1404 1406 1414 1417 1425 1441 1456 1461 1628 2844 2870 2870 2887 2894 2906 2928 2937 2946 2952 2958 2962 2965 2990 2998 2998 3029 3035 3068", "structure_Å": "Rh1 0.00 0.00 2.43; C2 3.50 0.94 3.39; H3 2.67 1.06 4.10; H4 4.45 1.02 3.94; H5 3.46 1.77 2.67; C6 3.43 -0.36 2.67; O7 2.24 -0.60 1.98; C8 4.44 -1.24 2.49; H9 5.40 -0.99 2.95; C10 4.40 -2.51 1.73; C11 5.44 -3.45 2.31; H12 5.21 -3.62 3.38; H13 6.46 -3.02 2.25; H14 5.45 -4.43 1.81; O15 3.10 -3.21 1.84; C16 -1.13 1.43 3.51; H17 -1.06 2.39 2.98; C18 -1.99 0.47 2.91; H19 -2.50 0.80 2.00; C20 -2.69 -0.66 3.65; H21 -3.66 -0.87 3.15; H22 -2.95 -0.34 4.67; C23 -1.86 -1.96 3.66; H24 -2.14 -2.60 4.52; H25 -2.10 -2.54 2.75; C26 -0.37 -1.72 3.64; H27 0.22 -2.54 3.22; C28 0.30 -0.77 4.44; H29 1.38 -0.91 4.56; C30 -0.37 0.08 5.51; H31 0.30 0.18 6.37; H32 -1.27 -0.43 5.88; C33 -0.72 1.47 4.96; H34 -1.52 1.95 5.56; H35 0.16 2.13 5.04; Rh(s) -0.55 1.37 0.07; Rh(s) -0.16 -1.29 -0.05; Al(l) 1.77 0.52 0.51; Al(l) 2.05 -2.13 0.74; Rh(s) 4.52 -1.82 -0.34; Al(l) 2.78 -4.69 0.63"}}, "doubts": ["Some of these results are doubtful; see the notes after them."], "notes_on_the_results": {"doubts": ["On PET-MAD 23 of 112 starts of Rh(acac)(cod)* broke up, so it may split as it lands. Its state is only the lowest that stayed whole.", "Another path has a saddle in rev-vdW-DF2, at +0.36 eV from this top."]}, "run_times": ["a search for a fragment's layers with the learned potential PET-MAD (160 atoms): 5,094 s on 16 vCPUs (Intel Xeon).", "anneals by molecular dynamics, and relaxations with a learned potential, and not DFT (130 atoms): 38 s on one shared H100.", "relaxations with a learned potential, and not DFT (130 atoms): 1 s on one shared H100.", "rev-vdW-DF2 relaxation of a slab in our DFT code, 3 runs (130 atoms): 169 to 191 s each on 16 vCPUs (AMD EPYC, Intel Xeon).", "rev-vdW-DF2 single point on a slab in our DFT code, with a search for lower electronic states, 4 runs (130 to 165 atoms): 129 to 1,465 s each on 16 vCPUs (Intel Xeon).", "a search for a fragment's poses with the learned potential PET-MAD (165 atoms): 4,633 s on 16 vCPUs (Intel Xeon).", "a search for a step's saddles with the learned potential PET-MAD (165 atoms): 4,329 s on 16 vCPUs (AMD EPYC).", "rev-vdW-DF2 search for a saddle and its ends in our DFT code, with the learned potential PET-MAD choosing the steps (165 atoms): 11,095 s on 16 vCPUs (Intel Xeon).", "r²SCAN+rVV10 single point on a slab in our DFT code, with a search for lower electronic states, 2 runs (130 to 165 atoms): 261 to 532 s each on 16 vCPUs (AMD EPYC, Intel Xeon).", "optB88-vdW single point on a slab in our DFT code, with a search for lower electronic states, 2 runs (130 to 165 atoms): 128 to 231 s each on 16 vCPUs (Intel Xeon).", "RPBE single point on a slab in our DFT code, with a search for lower electronic states, 2 runs (130 to 165 atoms): 194 to 273 s each on 16 vCPUs (Intel Xeon).", "rev-vdW-DF2 force constants of an adsorbate by finite differences in our DFT code, 6 runs (165 atoms): 2,244 to 4,321 s each on 16 vCPUs (AMD EPYC, Intel Xeon)."]}